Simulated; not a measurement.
{"material": "amorphous SiO₂/largely crystalline HfO₂ with an oxide layer of 75% Ti and 25% Sn", "family": "dipole layers between amorphous silica and largely crystalline hafnia", "design": {"dopant": "Sn", "codopant": "Ti", "share": 75}, "added_cations_1e14_per_cm2": {"Sn": 1.81, "Ti": 5.44}, "method": "Learned potentials made this structure. NEP89 quenched the two films, and PET-MAD relaxed them, and then, with every mass set to 25 u, melted the middle of the stack at 5000 K, held it at 3200 K for 4.5 ps, cooled it to 1400 K in 9 ps and then to 100 K, and relaxed it. r²SCAN at 500 eV (PAW, Γ point, dipole correction) then relaxed it for up to 12 steps, towards 0.12 eV/Å. Atoms tagged 0 stayed where the potentials put them, and those tagged 2 moved as one body. The undoped stacks' and crystalline oxides' values were calculated beforehand in the DFT code, with the same PAW files. A threshold shift is the vacuum step of a blank, which is the same stack with a layer of HfO₂, less this stack's.", "check_against_measurements": "This method missed its check: for six elements, differences between mean shifts were 0.32 V off, where 0.25 was allowed and predicting no change gives 0.44. That supports a large change's direction, and not its size. The other quantities are unchecked. No measured shift was compared for Sn. Measured with Ti alone, in other stacks: about +0.25 V for 1 nm of its oxide (Maeng et al., Applied Physics Letters 96, 082905, 2010).", "limits": "There is no silicon channel, gate metal or fixed charge, and the layer was put at the interface by hand. The potentials have no explicit long-range electrostatics. PET-MAD's energies favour large dipoles more than r²SCAN's do, so it probably exaggerates differences between layers. The slab's free faces can set its gap. The melt's height is fixed by an assumed volume for each oxide, which the added thickness mostly repeats.", "note": "This is one small glass. Its step scatters from glass to glass by 0.6 to 1.2 V, depending on the layer, so only the mean of many is a prediction. A state's shares are as the DFT code divides it among the atoms, and another division would give other shares.", "zero_of_the_shifts": "The blank only adds HfO₂ to HfO₂, which should shift nothing, yet its vacuum step lies 0.26 ± 0.05 V from that of the stack with no layer, for an unknown cause. So the zero of these shifts is unsure by about that much, and those from the blank were mostly more negative than the measured ones. This layer's mean shift is negative from the blank and positive from the stack with no layer, so the calculation doesn't show which way it moves a threshold.", "threshold_shift_of_all_cells_V": {"mean": -0.15, "standard_error": 0.065, "cells": 123, "mean_from_the_stack_with_no_layer": 0.126}, "r2SCAN": {"vacuum_step_hafnia_less_silica_eV": -0.77, "slab_gap_eV": 2.532, "highest_filled_state_shares": {"O": 0.96, "Si": 0.0, "Hf": 0.04, "Sn": 0.0, "Ti": 0.0}, "lowest_empty_state_shares": {"O": 0.31, "Si": 0.01, "Hf": 0.02, "Sn": 0.15, "Ti": 0.52}, "threshold_shift_V": -0.818, "largest_force_left_eV_per_angstrom": 0.078, "dopants": {"Sn": {"effective_coordination_number": 4.0, "oxygen_bond_angstrom": 1.957, "share_of_its_oxygens_on_Si": 0.25, "share_of_its_oxygens_on_Hf": 0.12}, "Ti": {"effective_coordination_number": 4.54, "oxygen_bond_angstrom": 1.866, "share_of_its_oxygens_on_Si": 0.28, "share_of_its_oxygens_on_Hf": 0.56}}, "Si_O_Si_bridges": 43, "oxygens_on_one_Si": 10, "O_O_bonds": 0}, "structure_from_the_learned_potentials": {"cell_angstrom": [10.5, 10.5, 29.0], "elements": "O Si O O Si O O O O O O O Si Si O O Si Si O O Si O O O O O O Si Si O Si Si O Si Si Si O Si O O O Si Si O O O O O Si Si O O Si Si O O O O O O Si O O O O Si O O O O Si O O O O Hf O O Hf O O O O O O O Hf O O O O O O Hf O O O O Hf O O O Hf Hf O O Hf Hf O O O O O O O O Hf O Hf O Hf Hf O Hf O Hf O Hf O Hf Hf O Hf O O Hf O Hf Hf O O Hf O Hf Sn O O O O O O Ti O Ti O O Ti Ti Ti O O O O Ti O O O Sn", "tags": "111010100010011100000100100111111011000101011111000100100001010010110010122222112211112221212122112212111122211111121222122221212111212122211211111111111111111111111111", "positions_angstrom": [[4.881, 3.964, 10.14], [2.704, 7.754, 14.231], [10.126, 2.112, 10.631], [10.174, 3.996, 5.197], [4.055, 2.414, 12.936], [6.128, 1.006, 5.675], [5.607, 1.466, 10.126], [4.032, 7.667, 8.298], [0.287, 7.834, 7.513], [8.171, 8.088, 7.863], [3.616, 1.468, 11.674], [9.475, 1.37, 5.588], [5.433, 10.312, 6.569], [3.363, 4.263, 9.568], [9.554, 8.488, 9.909], [9.304, 9.536, 12.322], [9.619, 8.668, 8.263], [2.504, 10.096, 6.831], [2.319, 4.42, 5.576], [2.261, 8.677, 6.029], [0.765, 8.012, 5.969], [6.689, 6.881, 9.798], [1.303, 0.606, 6.458], [10.314, 9.224, 5.358], [5.109, 0.224, 16.066], [5.412, 8.695, 6.252], [7.575, 3.194, 5.499], [3.2, 6.924, 11.336], [4.768, 0.462, 11.065], [7.528, 3.37, 10.716], [6.312, 6.895, 11.336], [8.514, 2.036, 10.829], [10.322, 4.445, 9.779], [4.936, 7.294, 6.994], [6.082, 3.908, 11.236], [0.642, 3.402, 10.696], [6.409, 2.52, 7.801], [6.594, 1.3, 8.863], [6.242, 6.45, 7.441], [2.142, 3.245, 10.013], [8.523, 5.543, 8.421], [9.052, 8.203, 11.441], [10.264, 0.127, 6.242], [8.036, 1.115, 9.567], [2.998, 5.601, 10.43], [6.933, 9.979, 14.48], [4.776, 7.326, 11.534], [4.003, 8.744, 14.111], [9.132, 2.937, 5.906], [0.816, 5.0, 5.829], [6.099, 10.469, 8.052], [2.488, 8.068, 10.43], [6.217, 2.586, 6.176], [9.75, 4.507, 8.295], [5.577, 10.403, 12.347], [9.269, 3.171, 7.51], [0.504, 5.069, 7.427], [4.152, 6.164, 6.118], [0.719, 6.55, 5.265], [4.398, 9.714, 10.144], [3.755, 4.588, 6.348], [6.392, 5.372, 11.892], [2.544, 9.824, 8.423], [3.454, 4.271, 7.912], [9.842, 6.95, 12.072], [7.463, 6.754, 8.434], [5.536, 3.1, 12.582], [4.227, 1.338, 14.135], [3.888, 0.28, 6.428], [4.923, 3.544, 5.85], [3.384, 8.79, 9.302], [9.679, 10.195, 7.705], [6.911, 1.048, 19.899], [2.814, 2.37, 21.783], [0.088, 2.362, 21.978], [4.218, 7.612, 22.273], [2.846, 0.614, 23.734], [8.098, 0.614, 23.734], [8.044, 6.928, 16.752], [4.909, 2.212, 17.822], [0.082, 5.859, 21.982], [8.092, 4.113, 23.748], [3.026, 3.537, 13.411], [9.035, 5.657, 17.996], [2.631, 2.088, 16.315], [8.471, 4.816, 13.803], [9.465, 4.109, 22.273], [2.842, 4.111, 23.743], [0.407, 0.607, 23.792], [9.646, 2.787, 17.713], [2.805, 5.856, 21.786], [3.161, 6.692, 15.434], [8.055, 5.857, 21.788], [7.814, 5.671, 19.616], [8.064, 2.373, 21.787], [0.088, 9.357, 21.974], [6.221, 9.473, 18.607], [4.095, 7.558, 20.137], [1.555, 2.362, 23.365], [8.094, 7.61, 23.738], [4.27, 4.092, 20.175], [5.653, 7.617, 23.803], [3.328, 5.762, 19.703], [10.477, 9.037, 15.976], [9.198, 7.441, 15.094], [9.394, 4.13, 20.101], [4.218, 4.113, 22.272], [6.806, 2.365, 23.37], [5.334, 9.361, 21.981], [7.807, 2.298, 15.297], [9.414, 0.495, 20.063], [1.481, 2.915, 19.042], [8.575, 7.638, 20.021], [6.964, 3.708, 19.432], [6.437, 8.101, 16.165], [0.403, 7.61, 23.798], [5.351, 2.346, 19.702], [5.658, 0.613, 23.795], [9.47, 7.608, 22.27], [5.651, 4.113, 23.802], [8.031, 9.554, 19.621], [4.224, 0.615, 22.269], [2.842, 7.61, 23.74], [6.802, 5.862, 23.373], [5.339, 2.366, 21.98], [8.445, 2.216, 19.41], [5.331, 5.865, 21.987], [4.157, 9.36, 19.166], [2.812, 9.36, 21.785], [0.25, 4.354, 18.532], [6.879, 10.014, 16.724], [6.71, 5.663, 15.766], [1.554, 9.357, 23.365], [2.551, 10.273, 18.503], [8.064, 9.36, 21.786], [1.675, 1.34, 17.869], [0.4, 4.109, 23.799], [9.475, 0.609, 22.268], [6.804, 9.362, 23.367], [4.35, 0.657, 20.18], [0.228, 0.346, 16.921], [1.55, 5.857, 23.369], [3.709, 5.56, 17.731], [5.001, 6.765, 16.716], [1.201, 3.769, 14.07], [4.063, 8.246, 17.51], [0.071, 2.572, 15.07], [8.195, 1.519, 12.337], [1.094, 4.757, 16.684], [1.495, 5.935, 18.984], [8.049, 0.905, 17.593], [4.411, 2.041, 16.111], [6.514, 6.461, 18.278], [5.099, 10.153, 14.133], [5.125, 3.527, 15.321], [2.574, 6.932, 12.821], [8.348, 0.075, 13.42], [9.618, 6.205, 13.731], [1.966, 6.249, 16.986], [1.389, 8.615, 14.598], [8.654, 8.825, 17.377], [9.38, 0.08, 14.906], [7.458, 7.905, 11.884], [9.364, 1.737, 16.145], [0.692, 5.64, 14.323], [0.603, 3.892, 12.208], [0.841, 7.646, 17.06], [6.942, 3.981, 14.75]]}, "structure_after_r2SCAN": {"cell_angstrom": [10.5, 10.5, 29.0], "elements": "O Si O O Si O O O O O O O Si Si O O Si Si O O Si O O O O O O Si Si O Si Si O Si Si Si O Si O O O Si Si O O O O O Si Si O O Si Si O O O O O O Si O O O O Si O O O O Si O O O O Hf O O Hf O O O O O O O Hf O O O O O O Hf O O O O Hf O O O Hf Hf O O Hf Hf O O O O O O O O Hf O Hf O Hf Hf O Hf O Hf O Hf O Hf Hf O Hf O O Hf O Hf Hf O O Hf O Hf Sn O O O O O O Ti O Ti O O Ti Ti Ti O O O O Ti O O O Sn", "tags": "111010100010011100000100100111111011000101011111000100100001010010110010122222112211112221212122112212111122211111121222122221212111212122211211111111111111111111111111", "positions_angstrom": [[4.979, 3.953, 10.101], [3.203, 7.511, 14.239], [10.197, 2.043, 10.549], [10.174, 3.996, 5.197], [4.285, 2.247, 13.002], [6.128, 1.006, 5.675], [5.589, 1.469, 10.101], [4.032, 7.667, 8.298], [0.287, 7.834, 7.513], [8.171, 8.088, 7.863], [3.688, 1.353, 11.763], [9.475, 1.37, 5.588], [5.433, 10.312, 6.569], [3.446, 4.223, 9.557], [9.609, 8.485, 9.915], [9.531, 9.517, 12.375], [9.619, 8.668, 8.263], [2.504, 10.096, 6.831], [2.319, 4.42, 5.576], [2.261, 8.677, 6.029], [0.765, 8.012, 5.969], [6.751, 6.913, 9.81], [1.303, 0.606, 6.458], [10.314, 9.224, 5.358], [5.768, -0.049, 15.957], [5.412, 8.695, 6.252], [7.575, 3.194, 5.499], [3.369, 6.868, 11.313], [4.814, 0.411, 11.035], [7.619, 3.308, 10.668], [6.471, 6.842, 11.36], [8.589, 1.966, 10.789], [10.368, 4.389, 9.773], [4.936, 7.294, 6.994], [6.174, 3.845, 11.206], [0.733, 3.317, 10.638], [6.409, 2.52, 7.801], [6.594, 1.3, 8.863], [6.242, 6.45, 7.441], [2.232, 3.186, 9.955], [8.523, 5.543, 8.421], [9.241, 8.182, 11.49], [10.264, 0.127, 6.242], [8.037, 1.056, 9.549], [3.096, 5.56, 10.414], [7.324, 9.734, 14.179], [4.935, 7.301, 11.5], [4.52, 8.461, 14.094], [9.132, 2.937, 5.906], [0.816, 5.0, 5.829], [6.099, 10.469, 8.052], [2.575, 8.021, 10.477], [6.217, 2.586, 6.176], [9.75, 4.507, 8.295], [5.714, 10.282, 12.214], [9.269, 3.171, 7.51], [0.504, 5.069, 7.427], [4.152, 6.164, 6.118], [0.719, 6.55, 5.265], [4.414, 9.703, 10.092], [3.755, 4.588, 6.348], [6.516, 5.302, 11.87], [2.544, 9.824, 8.423], [3.454, 4.271, 7.912], [10.126, 6.954, 12.071], [7.463, 6.754, 8.434], [5.68, 2.96, 12.496], [4.563, 1.113, 14.141], [3.888, 0.28, 6.428], [4.923, 3.544, 5.85], [3.38, 8.776, 9.301], [9.679, 10.195, 7.705], [7.616, 0.619, 19.872], [3.547, 1.933, 21.71], [0.822, 1.924, 21.905], [4.952, 7.174, 22.2], [3.58, 0.176, 23.661], [8.831, 0.176, 23.661], [8.664, 6.55, 16.799], [5.689, 1.884, 17.756], [0.815, 5.421, 21.909], [8.825, 3.675, 23.676], [3.315, 3.362, 13.593], [9.689, 5.228, 17.949], [3.253, 1.623, 16.501], [8.89, 4.542, 13.644], [10.198, 3.671, 22.2], [3.575, 3.673, 23.671], [1.141, 0.17, 23.72], [10.321, 2.39, 17.657], [3.539, 5.419, 21.713], [3.714, 6.398, 15.366], [8.789, 5.419, 21.715], [8.486, 5.248, 19.582], [8.798, 1.935, 21.715], [0.822, 8.919, 21.901], [6.895, 9.138, 18.464], [4.816, 7.113, 20.05], [2.289, 1.924, 23.292], [8.828, 7.172, 23.666], [4.98, 3.678, 20.092], [6.387, 7.179, 23.73], [4.022, 5.333, 19.62], [11.013, 8.649, 16.005], [9.706, 7.136, 15.09], [10.097, 3.723, 20.044], [4.951, 3.675, 22.2], [7.54, 1.927, 23.297], [6.068, 8.924, 21.908], [8.403, 1.811, 15.046], [10.128, 0.061, 19.941], [2.116, 2.528, 19.054], [9.25, 7.2, 19.967], [7.664, 3.293, 19.406], [7.11, 7.755, 16.067], [1.137, 7.172, 23.725], [6.058, 1.929, 19.649], [6.391, 0.175, 23.723], [10.203, 7.17, 22.197], [6.384, 3.675, 23.729], [8.699, 9.127, 19.513], [4.957, 0.177, 22.196], [3.576, 7.172, 23.668], [7.535, 5.424, 23.3], [6.072, 1.928, 21.907], [9.131, 1.8, 19.394], [6.065, 5.427, 21.914], [4.863, 8.94, 19.117], [3.546, 8.922, 21.712], [0.915, 3.947, 18.462], [7.564, 9.671, 16.527], [7.389, 5.246, 15.802], [2.288, 8.92, 23.292], [3.172, 9.787, 18.548], [8.798, 8.922, 21.713], [2.264, 0.864, 17.989], [1.134, 3.671, 23.726], [10.208, 0.171, 22.195], [7.538, 8.924, 23.294], [5.051, 0.243, 20.093], [0.847, -0.021, 16.867], [2.284, 5.419, 23.296], [4.372, 5.223, 17.626], [5.629, 6.431, 16.6], [1.446, 3.546, 14.05], [4.74, 7.905, 17.418], [0.555, 2.08, 14.924], [8.328, 1.438, 12.3], [1.721, 4.338, 16.551], [2.182, 5.499, 18.889], [8.636, 0.626, 17.523], [5.004, 1.701, 16.124], [7.178, 6.107, 18.255], [5.482, 9.965, 14.004], [5.729, 3.172, 15.252], [2.861, 6.766, 12.835], [8.736, 0.14, 13.546], [9.982, 6.003, 13.632], [2.578, 5.847, 16.91], [1.942, 8.423, 14.658], [9.284, 8.453, 17.464], [9.547, -0.449, 15.219], [7.681, 7.764, 11.931], [9.964, 1.268, 16.193], [1.042, 5.432, 14.273], [0.832, 3.716, 12.178], [1.401, 7.2, 17.002], [7.552, 3.588, 14.732]]}, "run_times": ["melt and quench of 2 cells with the learned potential PET-MAD, 64 runs (168 atoms): 2,200 to 5,316 s each on 4 vCPUs (AMD EPYC, Intel Xeon).", "r²SCAN relaxation, 128 runs (168 atoms): 105 to 1,274 s each on 16 vCPUs (AMD EPYC, Intel Xeon).", "HSE06 single point, 4 runs (168 atoms): 670 to 1,073 s each on 16 vCPUs (AMD EPYC, Intel Xeon)."]}